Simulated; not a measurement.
{"material": "Hf0.5Zr0.5O2 with Yb on 12.5% of the cation sites and compensating vacancies on 3.12% of the O sites, stress-free", "series": ["Hf0.5Zr0.5O2 with 4 X on cation sites and 2 anion vacancies, in a cell of 32 formula units, stress-free: the element X changes", "Hf0.5Zr0.5O2 with 2n Yb on cation sites and n anion vacancies, in a cell of 32 formula units, stress-free: the number n changes", "Fluorite oxides with 4 Yb on cation sites and 2 anion vacancies, in a cell of 32 formula units, stress-free: the host changes"], "method": "Plane-wave PAW DFT in our DFT code, with static nuclei, in a neutral periodic cell of 32 formula units, Hf14Zr14Yb4O62. Structures were searched with the learned potential PET-MAD, which also proposed the steps, and relaxed on r²SCAN+rVV10's forces at the k-point (¼, ¼, ¼). Values in r²SCAN, PBEsol and LDA are each relaxed again in that functional, on its own lattice, and HSE06's are single points on the r²SCAN+rVV10 structures. Energies, gaps and charges are taken on four k-points that include Γ, after a search for lower electronic states, which also tries spin in the main method, and in the others if the gap is narrow. A gap is between the last filled and the first empty level there, a defect's included. The smooth cutoff is centred at 570 eV, or 510 eV in HSE06. The cell's edges are free and its angles held. The polar phase's long axis is a, its polar and spacer layers alternate along b, and its polar axis is c. Space groups are those of the pure oxides. The starting state was tested for a plateau by relaxing its atoms further, towards 0.001 eV/Å, and then its cell if they moved, and any fall of over 0.5 meV per formula unit was kept. The reversed states and any minimum on a route weren't tested so. The cations are in one fixed quasi-random arrangement. The 4f shell of Yb is held in the core. Coordinations are Hoppe's effective ones, with their weighted bond lengths. The dopants' and vacancies' sites aren't searched again in the reversed state, so it can differ in energy. Uniform reversal is a climbing elastic band on which the rows of anions along c are held in step, as is the ions' net shift along a and b. The atoms are otherwise free. A barrier is its top over the starting state. That top wasn't tested for a second unstable direction, so a lower way may lie beside it. The polarisation is half the charge that a reversal moves along c, by Berry phases. Those phases, and the images' and the reversed state's energies, are at (¼, ¼, ¼). The steepest slope is the field along c at which the band's own path would run downhill throughout. Nothing is relaxed in a field, so it only estimates the intrinsic coercive field. Real films switch by nuclei and moving walls, at lower fields. The free path holds no atoms, and its barrier depends on the cell's size. It was searched with PET-MAD, on which its way between the saddles rests. The other methods have only the saddle that is highest in the main one.", "known_errors": ["The checks against measurements give mean differences, for r²SCAN+rVV10 unless another method is named. Our marks were set beforehand. A value's is in brackets, and changes between compositions or stresses have to be within 50% of their size, with 80% going the right way.", "The polarisation by the tetragonal route, against spontaneous ones inferred from Y-doped HfO2 films: 12% off on 3 values (mark 20%). This met our marks.", "That polarisation, against √3 times the remanent one of (111) HfO2 films with Ce, Y or Zr: 2.1 times as large on 5 values (mark 20%); the changes are 46% off; 2 of 2 go the right way. This missed our marks. A remanent value counts only the part of a film that is polar and switches.", "The steepest slope of a uniform reversal's energy against its polarisation, on the route where it's least, against the coercive fields along c of (111) HfO2 films with Ce, Y or Zr: 7.7 times as large on 5 values (mark 50%). This missed our marks. Films switch by nuclei and moving walls.", "Barriers have no measured values. Other dopants weren't checked, nor the effects of vacancies or strain.", "VASP's r²SCAN+rVV10 differs by 4% on 22 barriers (of 74 meV per formula unit on average).", "In undoped crystals, on 24 barriers (of 106 meV per formula unit on average), the differences from the RPA are 5% for r²SCAN+rVV10, 7% for r²SCAN, 5% for PBEsol, 9% for LDA and 12% for HSE06.", "The free path is searched twice, the second time harder, and the lower sound one is kept. ", "Our DFT code warns that the Berry phases' mesh is coarse, but 2×2×4 k-points changed 15 polarisations by 0.3% at most.", "Another quasi-random arrangement of the dopants changed 48 uniform barriers by 11% on average, and 37 meV per formula unit at most."], "doubts": ["Some of these results are doubtful; see the notes after them."], "starting_state": {"r²SCAN+rVV10": {"a_b_c_A": [5.246, 5.07, 5.116], "volume_per_cation_site_A3": 34.01, "by_element": {"Yb": {"coordination": 6.7, "bond_A": 2.261, "bader_charge_e": 2.22}, "Hf": {"coordination": 6.5, "bond_A": 2.121, "bader_charge_e": 2.72}, "Zr": {"coordination": 6.6, "bond_A": 2.142, "bader_charge_e": 2.68}, "O": {"coordination": 3.4, "bond_A": 2.142, "bader_charge_e": -1.36}}, "mean_anion_shifts_from_fluorite_A": {"tetragonal_along_a": 0.306, "polar_along_c": 0.234, "antipolar_along_c": 0.227}}, "gap_eV": {"r²SCAN+rVV10": 4.2, "HSE06": 5.33}}, "uniform_reversal": {"by the tetragonal structure": {"motion": "The threefold oxygens go back through their fluorite sites, and the same layers end polar.", "no_band_to_a_reversed_state": "In r²SCAN+rVV10 the reversed state relaxed to a structure nearer to the tetragonal phase. It ended 0.23 Å rms from the pure tetragonal phase, with 0 atoms over 0.7 Å from its sites, and 16% of the way to the polar phase.", "barrier_to_the_tetragonal_phase_meV_per_formula_unit": {"r²SCAN+rVV10": 19.7, "HSE06": 22.0}, "r²SCAN+rVV10": {"tetragonal_minimum": "yes", "anions'_mean_travel_against_the_cations_A": 0.202, "effective_charge_of_an_anion_over_that_travel_e": -1.95, "images": {"charge_switched_uC_per_cm2": [0.0, 4.9, 10.9, 18.0, 24.2, 31.0, 36.0], "energy_meV_per_formula_unit": [0.0, 4.9, 14.6, 19.7, 15.3, 4.3, -1.4], "largest_force_left_eV_per_A": 0.08}}, "top": {"r²SCAN+rVV10": {"a_b_c_A": [5.19, 5.092, 5.116], "volume_per_cation_site_A3": 33.8, "by_element": {"Yb": {"coordination": 6.8, "bond_A": 2.26, "bader_charge_e": 2.22}, "Hf": {"coordination": 6.4, "bond_A": 2.12, "bader_charge_e": 2.73}, "Zr": {"coordination": 6.6, "bond_A": 2.15, "bader_charge_e": 2.69}, "O": {"coordination": 3.4, "bond_A": 2.148, "bader_charge_e": -1.37}}, "mean_anion_shifts_from_fluorite_A": {"tetragonal_along_a": 0.238, "polar_along_c": 0.125, "antipolar_along_c": 0.096}}, "gap_eV": {"r²SCAN+rVV10": 4.41, "HSE06": 5.55}}}, "with the layers changing roles": {"motion": "The spacer layers turn polar as the polar ones turn into spacers. Halfway is the Pbcn structure, or the tetragonal one where the antipolar shift vanishes.", "barrier_meV_per_formula_unit": {"r²SCAN+rVV10": 39.7, "r²SCAN": 38.6, "PBEsol": 38.9, "HSE06": 38.0}, "polarisation_uC_per_cm2": {"r²SCAN+rVV10": 41.1, "r²SCAN": 39.9, "PBEsol": 41.2}, "steepest_slope_as_a_field_there_and_back_MV_per_cm": {"r²SCAN+rVV10": [6.3, 2.8], "r²SCAN": [6.3, 1.6], "PBEsol": [5.9, 2.7]}, "reversed_state's_energy_meV_per_formula_unit": {"r²SCAN+rVV10": 37.4, "r²SCAN": 35.8, "PBEsol": 37.5}, "antipolar_shift_near_halfway_A": {"r²SCAN+rVV10": 0.01, "r²SCAN": 0.03, "PBEsol": 0.03}, "r²SCAN+rVV10": {"anions'_mean_travel_against_the_cations_A": 0.454, "effective_charge_of_an_anion_over_that_travel_e": -1.99, "images": {"charge_switched_uC_per_cm2": [0.0, 4.3, 9.0, 14.2, 19.9, 25.9, 31.9, 38.3, 46.7, 54.0, 60.8, 66.9, 72.4, 77.5, 82.2], "energy_meV_per_formula_unit": [0.0, 2.3, 7.6, 13.4, 17.0, 17.1, 14.5, 11.4, 15.2, 23.8, 32.6, 38.2, 39.7, 38.6, 37.4], "largest_force_left_eV_per_A": 0.06}}, "top": {"r²SCAN+rVV10": {"a_b_c_A": [5.237, 5.1, 5.102], "volume_per_cation_site_A3": 34.07, "by_element": {"Yb": {"coordination": 6.7, "bond_A": 2.256, "bader_charge_e": 2.22}, "Hf": {"coordination": 6.3, "bond_A": 2.117, "bader_charge_e": 2.73}, "Zr": {"coordination": 6.4, "bond_A": 2.137, "bader_charge_e": 2.69}, "O": {"coordination": 3.3, "bond_A": 2.141, "bader_charge_e": -1.36}}, "mean_anion_shifts_from_fluorite_A": {"tetragonal_along_a": 0.283, "polar_along_c": -0.159, "antipolar_along_c": 0.156}}, "gap_eV": {"r²SCAN+rVV10": 4.15, "HSE06": 5.26}}}, "across the cation planes": {"motion": "The threefold oxygens go on through a plane of cations, by the Pbcm structure. That moves charge the opposite way to the other two routes.", "barrier_meV_per_formula_unit": {"r²SCAN+rVV10": 169.9, "r²SCAN": 177.5, "PBEsol": 166.0, "LDA": 166.8, "HSE06": 192.7}, "polarisation_uC_per_cm2": {"r²SCAN+rVV10": 70.6, "r²SCAN": 70.9, "PBEsol": 70.4, "LDA": 75.4}, "steepest_slope_as_a_field_there_and_back_MV_per_cm": {"r²SCAN+rVV10": [22.9, 31.3], "r²SCAN": [24.0, 29.8], "PBEsol": [24.5, 31.0], "LDA": [25.5, 28.0]}, "reversed_state's_energy_meV_per_formula_unit": {"r²SCAN+rVV10": 18.4, "r²SCAN": 18.4, "PBEsol": 16.8, "LDA": 16.4}, "r²SCAN+rVV10": {"anions'_mean_travel_against_the_cations_A": 0.771, "effective_charge_of_an_anion_over_that_travel_e": -2.01, "images": {"charge_switched_uC_per_cm2": [0.0, 7.3, 16.4, 30.2, 50.1, 73.4, 96.7, 115.6, 125.7, 134.6, 141.2], "energy_meV_per_formula_unit": [0.0, 9.1, 50.9, 101.5, 152.0, 169.7, 148.4, 111.2, 78.7, 25.1, 18.4], "largest_force_left_eV_per_A": 0.06}}, "top": {"r²SCAN+rVV10": {"a_b_c_A": [5.272, 5.01, 5.081], "volume_per_cation_site_A3": 33.55, "by_element": {"Yb": {"coordination": 6.4, "bond_A": 2.249, "bader_charge_e": 2.21}, "Hf": {"coordination": 6.0, "bond_A": 2.1, "bader_charge_e": 2.7}, "Zr": {"coordination": 6.3, "bond_A": 2.14, "bader_charge_e": 2.67}, "O": {"coordination": 3.2, "bond_A": 2.122, "bader_charge_e": -1.35}}, "mean_anion_shifts_from_fluorite_A": {"tetragonal_along_a": 0.334, "polar_along_c": 0.633, "antipolar_along_c": 0.633}}, "gap_eV": {"r²SCAN+rVV10": 3.71, "HSE06": 4.8}}}}, "easiest_uniform_route": {"r²SCAN+rVV10": "with the layers changing roles", "r²SCAN": "with the layers changing roles", "PBEsol": "with the layers changing roles", "HSE06": "with the layers changing roles"}, "lowest_free_path_found": {"search": "PET-MAD relaxed 8 paths, towards 2 reversed states. The one that was kept, by its r²SCAN+rVV10 top, began as the route with the layers changing roles, taken as a moving front. It has 2 high summits in PET-MAD, of which r²SCAN+rVV10 refined 1.", "barrier_meV_per_formula_unit": {"r²SCAN+rVV10": 38.0, "r²SCAN": 36.6, "PBEsol": 37.6, "HSE06": 35.8}, "r²SCAN+rVV10": {"barrier_eV_per_cell": 1.22, "barrier_over_the_lowest_uniform_one": 0.96, "rows_of_oxygen_at_the_top": {"under a fifth of the way": 0, "on their way": 3, "over four fifths of the way": 13}}, "top": {"r²SCAN+rVV10": {"a_b_c_A": [5.245, 5.1, 5.103], "volume_per_cation_site_A3": 34.13, "by_element": {"Yb": {"coordination": 6.7, "bond_A": 2.255, "bader_charge_e": 2.22}, "Hf": {"coordination": 6.4, "bond_A": 2.116, "bader_charge_e": 2.72}, "Zr": {"coordination": 6.4, "bond_A": 2.136, "bader_charge_e": 2.69}, "O": {"coordination": 3.3, "bond_A": 2.14, "bader_charge_e": -1.36}}, "mean_anion_shifts_from_fluorite_A": {"tetragonal_along_a": 0.294, "polar_along_c": -0.176, "antipolar_along_c": 0.178}}, "gap_eV": {"r²SCAN+rVV10": 4.12, "HSE06": 5.23}}}, "changes": {"from": "Hf0.5Zr0.5O2, stress-free", "the barrier to uniform reversal with the layers changing roles, in meV per formula unit": "Not compared, as the two cases' bands pass by different structures halfway.", "the barrier to uniform reversal across the cation planes, in meV per formula unit": {"r²SCAN+rVV10": 21.7, "r²SCAN": 15.7, "PBEsol": 13.6, "LDA": 18.5, "HSE06": 11.2, "methods_agree_on_the_sign": "yes"}, "the barrier on the lowest free path found, in meV per formula unit": {"methods_agree_on_the_sign": "yes among these, but there is no value in LDA", "note": "The two paths lead to different reversed states, by different routes, which the methods can rank differently."}, "the polarisation that reverses across the cation planes, in μC/cm²": {"r²SCAN+rVV10": 3.3, "r²SCAN": 2.4, "PBEsol": 3.4, "LDA": 8.7, "methods_agree_on_the_sign": "yes"}}, "r²SCAN+rVV10_structure_at_the_top_with_the_layers_changing_roles": {"cell_A": [[10.473, 0.0, 0.0], [0.0, 10.201, 0.0], [0.0, 0.0, 10.205]], "fractional_positions": {"Yb": "0.0034 0.9975 0.0236; 0.2399 0.5148 0.2771; 0.5075 0.4863 0.5293; 0.4886 0.7536 0.7699", "Hf": "0.0144 0.9976 0.5274; 0.9911 0.2617 0.7774; 0.0138 0.4903 0.5297; 0.9846 0.7588 0.2769; 0.2623 0.2519 0.5230; 0.2507 0.7479 0.5313; 0.5020 0.2438 0.2767; 0.4913 0.2619 0.7833; 0.5159 0.5015 0.0159; 0.5096 0.7346 0.2555; 0.7409 0.9916 0.7796; 0.7668 0.2564 0.0263; 0.7676 0.2584 0.5306; 0.7619 0.7625 0.0264", "Zr": "0.9907 0.2632 0.2773; 0.0104 0.5007 0.0266; 0.9849 0.7533 0.7743; 0.2302 0.9993 0.2711; 0.2409 0.9880 0.7718; 0.2400 0.2363 0.9982; 0.2424 0.5048 0.7734; 0.2569 0.7627 0.0306; 0.5103 0.0023 0.0246; 0.5207 0.0063 0.5353; 0.7400 0.9960 0.2808; 0.7349 0.4950 0.2819; 0.7402 0.4960 0.7763; 0.7585 0.7575 0.5302", "O": "0.1645 0.1065 0.1227; 0.0819 0.1134 0.3701; 0.1767 0.1008 0.6143; 0.1008 0.1216 0.8717; 0.1185 0.3677 0.1482; 0.1389 0.3681 0.4081; 0.1113 0.3600 0.6503; 0.1378 0.3715 0.8955; 0.1588 0.6125 0.1080; 0.0853 0.6206 0.3789; 0.1551 0.6039 0.6221; 0.0750 0.6018 0.8608; 0.1109 0.8607 0.1555; 0.1472 0.8772 0.4064; 0.1091 0.8634 0.6505; 0.1394 0.8615 0.8960; 0.4089 0.1683 0.1157; 0.3453 0.1138 0.3849; 0.4327 0.1568 0.6188; 0.3394 0.1433 0.8568; 0.3864 0.3726 0.3737; 0.3552 0.3780 0.6561; 0.3869 0.3819 0.9219; 0.4024 0.6129 0.1338; 0.3449 0.7000 0.3675; 0.3906 0.6341 0.6265; 0.3301 0.6426 0.8837; 0.3673 0.8854 0.1635; 0.3604 0.8931 0.6229; 0.3845 0.8961 0.9024; 0.6609 0.1200 0.1276; 0.5857 0.0963 0.3693; 0.6807 0.1018 0.6141; 0.5853 0.1078 0.8663; 0.5921 0.3775 0.1541; 0.6455 0.3505 0.3981; 0.6197 0.3551 0.6572; 0.6410 0.3642 0.9044; 0.6537 0.6255 0.1281; 0.5806 0.5939 0.3655; 0.6634 0.6108 0.6239; 0.5879 0.6017 0.8707; 0.6104 0.8747 0.1471; 0.6255 0.8569 0.3974; 0.6176 0.8719 0.6512; 0.6399 0.8715 0.9064; 0.9155 0.1608 0.1223; 0.8312 0.1512 0.3695; 0.9288 0.1534 0.6174; 0.8381 0.1431 0.8718; 0.8528 0.3975 0.1460; 0.8898 0.3964 0.3985; 0.8660 0.3921 0.6493; 0.8901 0.3857 0.8994; 0.9152 0.6526 0.1198; 0.8244 0.6554 0.3637; 0.9130 0.6477 0.6154; 0.8297 0.6442 0.8747; 0.8549 0.8900 0.1517; 0.8911 0.8932 0.3998; 0.8628 0.8938 0.6472; 0.8828 0.8821 0.8935"}}, "notes_on_the_results": {"doubts": ["In LDA, the reversed state of the route with the layers changing roles relaxed to a structure nearer to the tetragonal phase. It ended 0.21 Å rms from the pure tetragonal phase, with 0 atoms over 0.7 Å from its sites, and 14% of the way to the polar phase.", "In LDA no saddle was found near the free path's top, so it has no value there."]}, "run_times": ["tighter r²SCAN+rVV10 relaxations of the phases in our DFT code, 12 runs (94 atoms): 62 to 263 s each on 8 vCPUs (AMD EPYC, Intel Xeon).", "one route's r²SCAN+rVV10 relaxations and elastic bands in our DFT code, with starts and steps from PET-MAD, 3 runs (94 atoms): 1,459 to 2,150 s each on 8 vCPUs (AMD EPYC).", "a search for paths with PET-MAD, and its r²SCAN+rVV10 saddles in our DFT code, 2 runs (94 atoms): 811 to 1,262 s each on 16 vCPUs (AMD EPYC, Intel Xeon).", "r²SCAN+rVV10 single points in our DFT code, with a search for lower electronic states and Bader charges (94 atoms): 703 s on 16 vCPUs (AMD EPYC).", "the phases, bands and saddle relaxed again in r²SCAN, in our DFT code, with steps from PET-MAD (94 atoms): 804 s on 8 vCPUs (AMD EPYC).", "tighter r²SCAN relaxations of the phases in our DFT code (94 atoms): 815 s on 8 vCPUs (AMD EPYC).", "r²SCAN single points in our DFT code, with a search for lower electronic states (94 atoms): 414 s on 16 vCPUs (AMD EPYC).", "the phases, bands and saddle relaxed again in PBEsol, in our DFT code, with steps from PET-MAD (94 atoms): 648 s on 8 vCPUs (AMD EPYC).", "tighter PBEsol relaxations of the phases in our DFT code (94 atoms): 267 s on 8 vCPUs (AMD EPYC).", "PBEsol single points in our DFT code, with a search for lower electronic states (94 atoms): 160 s on 16 vCPUs (AMD EPYC).", "the phases, bands and saddle relaxed again in LDA, in our DFT code, with steps from PET-MAD (94 atoms): 724 s on 8 vCPUs (AMD EPYC).", "tighter LDA relaxations of the phases in our DFT code (94 atoms): 158 s on 8 vCPUs (AMD EPYC).", "LDA single points in our DFT code, with a search for lower electronic states (94 atoms): 106 s on 16 vCPUs (AMD EPYC).", "HSE06 single points in our DFT code, with a search for lower electronic states (94 atoms): 64 s on one H200.", "r²SCAN+rVV10 single points in our DFT code, with a search for lower electronic states and Berry phases (94 atoms): 801 s on 16 vCPUs (AMD EPYC).", "r²SCAN single points in our DFT code, with a search for lower electronic states and Berry phases (94 atoms): 614 s on 16 vCPUs (AMD EPYC).", "PBEsol single points in our DFT code, with a search for lower electronic states and Berry phases (94 atoms): 608 s on 16 vCPUs (AMD EPYC).", "LDA single points in our DFT code, with a search for lower electronic states and Berry phases (94 atoms): 151 s on 16 vCPUs (AMD EPYC).", "r²SCAN+rVV10 single points in our DFT code, with a search for lower electronic states, 2 runs (94 atoms): 106 s each on 16 vCPUs (AMD EPYC).", "HSE06 single points in our DFT code, with a search for lower electronic states (94 atoms): 14 s on one H100."]}